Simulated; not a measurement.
{"formula": "Li7P3S11", "space_group": "P-1", "property": "Bader charges", "method": {"name": "r²SCAN, with Bader's analysis of the density", "program": "our DFT code", "known_error": "In our tests on over 100 crystals, our DFT code's and VASP's mean charges of an element differed by 0.01 e in the median, and by about 0.3 e at most, in perchlorates, where our DFT code's match a calculation with all the electrons."}, "notes": ["Sites are numbered by element in the order of the structure's list, and are given only where an element's atoms differ by 0.05 e or more.", "A Bader charge is not an oxidation state: in a salt it's usually smaller, and in an alloy it also counts how the atoms share the space.", "Our own script averages the atoms' charges, and gives any maximum of the density on a bond between two like atoms of a non-metal or metalloid to those atoms.", "The remaining notes are on the crystal's structure and ground state.", "The gap in r²SCAN is typically 20 to 30% too narrow, by our tests."], "caution": "The crystal's structure or ground state is in some doubt; see the notes after the results.", "values": {"mean_charges_e": {"Li": 0.9, "P": 1.6, "S": -1.01}, "charges_of_unlike_sites_e": {"P1": 1.57, "P2": 1.67, "P3": 1.57, "S1": -1.08, "S2": -1.02, "S3": -1.03, "S4": -1.09, "S5": -1.01, "S6": -1.07, "S7": -0.66, "S8": -1.04, "S9": -1.04, "S10": -1.03, "S11": -1.01}, "mean_basin_volumes_Å3": {"Li": 3.9, "P": 10.4, "S": 33.4}}, "structure": {"cell": {"a": 6.293, "b": 12.198, "c": 12.516, "alpha": 107.63, "beta": 102.67, "gamma": 102.26}, "sites": [["Li", "2i", 0.0892, 0.2944, 0.2966], ["Li", "2i", 0.1497, 0.6068, 0.8834], ["Li", "2i", 0.2004, 0.0328, 0.7497], ["Li", "2i", 0.2586, 0.3318, 0.9048], ["Li", "2i", 0.3063, 0.8168, 0.2961], ["Li", "2i", 0.3067, 0.6767, 0.504], ["Li", "2i", 0.4067, 0.1344, 0.1171], ["P", "2i", 0.1443, 0.8331, 0.0578], ["P", "2i", 0.1775, 0.2222, 0.5489], ["P", "2i", 0.5262, 0.5277, 0.7259], ["S", "2i", 0.0843, 0.1895, 0.6827], ["S", "2i", 0.0919, 0.8228, 0.598], ["S", "2i", 0.1457, 0.6758, 0.0856], ["S", "2i", 0.2022, 0.8201, 0.9003], ["S", "2i", 0.1852, 0.5119, 0.2976], ["S", "2i", 0.1672, 0.1403, 0.9442], ["S", "2i", 0.2465, 0.4115, 0.5755], ["S", "2i", 0.3872, 0.9709, 0.1985], ["S", "2i", 0.5181, 0.6857, 0.703], ["S", "2i", 0.4661, 0.5216, 0.8759], ["S", "2i", 0.4321, 0.1574, 0.5164]], "relaxed_in": "r²SCAN", "starting_structure": "a calculated one from the Materials Project"}, "ground_state": {"method": "r²SCAN", "program": "our DFT code", "energy_above_hull_meV_per_atom": 26, "magnetic_order": "none"}, "notes_on_the_results": {"notes": ["The remaining notes are on the crystal's structure and ground state.", "The crystal's relaxation moved far from the starting structure."]}, "run_times": {"this_property": ["Our DFT code, r²SCAN single point with Bader charges (42 atoms, 54 k-points): 41 s on 16 vCPUs (AMD EPYC)."]}}